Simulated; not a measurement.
{"formula": "AgGaSn", "space_group": "P4/nmm", "property": "plasma frequency and Fermi velocity", "method": {"name": "r²SCAN", "program": "The DFT code and BoltzTraP2 26.3.1", "known_error": "In our tests on 28 metals, its plasma frequencies missed the measured ones by 13% in the median and were mostly too high, most of all in the magnets Fe and FeSn, at 1.7 and 2.6 times the measured."}, "notes": ["BoltzTraP2 interpolated the bands from 400 irreducible k-points. The sums over the Fermi surface are at 300 K, without spin–orbit coupling. The plasma frequency is Drude's, unscreened. All electrons are taken to have one mean free path λ, which isn't calculated. Correlations that make electrons heavier are left out.", "The remaining notes are on the crystal's structure and ground state.", "r²SCAN puts grey tin, the reference for Sn, about 0.1 eV per atom too far below white tin, the metal (against the real difference in Mehl et al., arXiv:2010.07168). So a metal's formation energy can be about 0.1 eV too high for each Sn atom, as our fit to measured intermetallics also finds, with a wide scatter. That changes its energy above the hull only where elemental Sn is a competing phase."], "structure": {"origin_choice": 2, "cell": {"a": 4.041, "c": 7.642}, "sites": [["Ag", "2c", 0.25, 0.25, 0.2444], ["Ga", "2a", 0.75, 0.25, 0], ["Sn", "2c", 0.25, 0.25, 0.6199]], "relaxed_in": "r²SCAN", "starting_structure": "a calculated one from the Alexandria database"}, "values": {"plasma_frequency_eV": 7.95, "rms_fermi_velocity_1e5_m_per_s": 11.9, "resistivity_times_mean_free_path_1e-16_ohm_m2": 9.74, "lowest_plasma_frequency_eV": 5.95, "highest_plasma_frequency_eV": 8.78, "resistivity_times_mean_free_path_along_best_axis_1e-16_ohm_m2": 8.19, "resistivity_times_mean_free_path_along_worst_axis_1e-16_ohm_m2": 15.7}, "ground_state": {"method": "r²SCAN", "program": "dft", "energy_above_hull_meV_per_atom": 135, "magnetic_order": "none"}, "notes_on_the_results": {"notes": ["The plasma frequency is 8.78 eV in the ab plane and 5.95 along c, with a root mean square of 7.95. On their own k-mesh, these sums have 0.35 states per eV and atom at the Fermi level.", "The resistivity times λ is 8.19 × 10⁻¹⁶ Ω m² in the ab plane and 15.7 along c, with a harmonic mean of 9.74."]}, "run_times": {"this_property": ["r²SCAN single point with band energies, 2 runs (6 atoms, 384 k-points): 21 s (bands at 72 k-points) and 23 s (bands at 160 k-points) on 4 vCPUs (Intel Xeon).", "r²SCAN single point with band energies, 3 runs (6 atoms, 384 k-points): from 6 s (bands at 320 k-points) to 9 s (bands at 400 k-points) on 16 vCPUs, summing to 24 s.", "BoltzTraP2, band interpolation and Boltzmann transport, 3 runs (6 atoms): from 20 s (8 bands, 72 irreducible k-points) to 23 s (7 bands, 400 irreducible k-points) on 4 vCPUs (AMD EPYC), summing to 65 s.", "Together these used 14 vCPU-minutes."]}}